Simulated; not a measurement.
{"formula": "MgCd2S3", "space_group": "Cmc2_1", "property": "Raman spectrum", "method": {"name": "harmonic modes at Γ, from force constants, Born charges and Raman tensors by perturbation theory in r²SCAN, with Placzek's formula for a powder's areas at 532 nm and 300 K, off resonance", "program": "The DFT code, with our own scripts for the modes, their symmetries and their areas", "known_error": "In our tests on 40 insulators, half of 110 measured Raman lines were met within 1.4%, and nine in ten within 7%; the line of largest area was the one that is measured strongest in 8 of 10 crystals (whose spectra we took from memory), and no efficiency was set against a measured one."}, "notes": ["Strongest means of largest area. Widths aren't calculated, and a narrow line may stand taller.", "Only a few kinds of bond are examined in naming a mode's motion, so it may also stretch others.", "Stability away from Γ wasn't calculated.", "The remaining notes are on the crystal's structure and ground state.", "The gap in r²SCAN is typically 20 to 30% too narrow, by our tests."], "caution": "Some of these results are doubtful; see the notes after them.", "structure": {"cell": {"a": 12.341, "b": 7.125, "c": 6.669}, "sites": [["Mg", "4a", 0, 0.1645, 0], ["Cd", "8b", 0.1652, 0.3313, 0.4989], ["S", "4a", 0, 0.1559, 0.3675], ["S", "8b", 0.1617, 0.3289, 0.8817]], "relaxed_in": "r²SCAN", "starting_structure": "a calculated one from the Alexandria database"}, "values": {"lines_allowed_by_symmetry": 33, "strongest_line_cm-1": 119, "strongest_line_percent_of_area": 24, "strongest_line_efficiency_1e-9_per_cm_per_sr": 42, "total_efficiency_1e-9_per_cm_per_sr": 180, "lines": [{"frequency_cm-1": 49, "symmetry": "A2", "area_percent_of_strongest": null, "kinetic_energy_and_motion": "Cd 79%, S 18%"}, {"frequency_cm-1": 50, "symmetry": "A1", "area_percent_of_strongest": null, "kinetic_energy_and_motion": "Cd 77%, S 19%"}, {"frequency_cm-1": 68, "symmetry": "A2", "area_percent_of_strongest": 3, "kinetic_energy_and_motion": "Cd 90%"}, {"frequency_cm-1": 68, "symmetry": "B1", "area_percent_of_strongest": 4, "kinetic_energy_and_motion": "Cd 90%"}, {"frequency_cm-1": 79, "symmetry": "B2", "area_percent_of_strongest": 4, "kinetic_energy_and_motion": "Cd 82%"}, {"frequency_cm-1": 87, "symmetry": "A2", "area_percent_of_strongest": 48, "kinetic_energy_and_motion": "Cd 75%, S 17%"}, {"frequency_cm-1": 87, "symmetry": "A1", "area_percent_of_strongest": 43, "kinetic_energy_and_motion": "Cd 82%"}, {"frequency_cm-1": 93, "symmetry": "B1", "area_percent_of_strongest": 17, "kinetic_energy_and_motion": "Cd 84%"}, {"frequency_cm-1": 95, "symmetry": "B2", "area_percent_of_strongest": 12, "kinetic_energy_and_motion": "Cd 71%, S 17%"}, {"frequency_cm-1": 119, "symmetry": "A1", "area_percent_of_strongest": 100, "kinetic_energy_and_motion": "S 40%, Mg 38%, Cd 22%"}, {"frequency_cm-1": 162, "symmetry": "B2", "area_percent_of_strongest": 8, "kinetic_energy_and_motion": "Cd 44%, S 32%, Mg 24%"}, {"frequency_cm-1": 173, "symmetry": "B1", "area_percent_of_strongest": 13, "kinetic_energy_and_motion": "Cd 38%, S 36%, Mg 26%"}, {"frequency_cm-1": 179, "symmetry": "A2", "area_percent_of_strongest": 28, "kinetic_energy_and_motion": "S 39%, Mg 31%, Cd 30%"}, {"frequency_cm-1": 189, "symmetry": "A1", "area_percent_of_strongest": 30, "kinetic_energy_and_motion": "S 43%, Mg 30%, Cd 27%"}, {"frequency_cm-1": 216, "symmetry": "B2", "area_percent_of_strongest": "<1", "kinetic_energy_and_motion": "S 49%, Mg 33%, Cd 18%"}, {"frequency_cm-1": 242, "symmetry": "A1", "area_percent_of_strongest": 5, "kinetic_energy_and_motion": "S 81%; stretches Cd–S"}, {"frequency_cm-1": 251, "symmetry": "A2", "area_percent_of_strongest": "<1", "kinetic_energy_and_motion": "S 87%; stretches Cd–S"}, {"frequency_cm-1": 254, "symmetry": "B1", "area_percent_of_strongest": 6, "kinetic_energy_and_motion": "S 88%; stretches Cd–S"}, {"frequency_cm-1": 254, "symmetry": "B2", "area_percent_of_strongest": 8, "kinetic_energy_and_motion": "S 82%; stretches Cd–S"}, {"frequency_cm-1": 265, "symmetry": "A1", "area_percent_of_strongest": 22, "kinetic_energy_and_motion": "S 89%; stretches Cd–S"}, {"frequency_cm-1": 265, "symmetry": "A2", "area_percent_of_strongest": 12, "kinetic_energy_and_motion": "S 89%; stretches Cd–S"}, {"frequency_cm-1": 271, "symmetry": "B2", "area_percent_of_strongest": 3, "kinetic_energy_and_motion": "S 94%; stretches Cd–S"}, {"frequency_cm-1": 273, "symmetry": "B1", "area_percent_of_strongest": 6, "kinetic_energy_and_motion": "S 94%; stretches Cd–S"}, {"frequency_cm-1": 273, "symmetry": "A2", "area_percent_of_strongest": "<1", "kinetic_energy_and_motion": "S 95%; stretches Cd–S"}, {"frequency_cm-1": 275, "symmetry": "B1", "area_percent_of_strongest": 5, "kinetic_energy_and_motion": "S 85%; stretches Cd–S"}, {"frequency_cm-1": 280, "symmetry": "A1", "area_percent_of_strongest": 24, "kinetic_energy_and_motion": "S 88%; stretches Cd–S"}, {"frequency_cm-1": 294, "symmetry": "B2", "area_percent_of_strongest": "<1", "kinetic_energy_and_motion": "S 97%; stretches Cd–S"}, {"frequency_cm-1": 332, "symmetry": "B2", "area_percent_of_strongest": 6, "kinetic_energy_and_motion": "Mg 59%, S 41%; stretches Mg–S"}, {"frequency_cm-1": 336, "symmetry": "A1", "area_percent_of_strongest": 9, "kinetic_energy_and_motion": "Mg 51%, S 49%; stretches Mg–S"}, {"frequency_cm-1": 339, "symmetry": "A2", "area_percent_of_strongest": 3, "kinetic_energy_and_motion": "Mg 56%, S 44%; stretches Mg–S"}, {"frequency_cm-1": 341, "symmetry": "A1", "area_percent_of_strongest": 1, "kinetic_energy_and_motion": "S 50%, Mg 50%; stretches Mg–S"}, {"frequency_cm-1": 341, "symmetry": "B1", "area_percent_of_strongest": 1, "kinetic_energy_and_motion": "Mg 51%, S 49%; stretches Mg–S"}, {"frequency_cm-1": 341, "symmetry": "B2", "area_percent_of_strongest": "<1", "kinetic_energy_and_motion": "Mg 54%, S 46%; stretches Mg–S"}], "optical_modes_by_where_symmetry_allows_them": {"Raman": "8A2", "Raman and infrared": "9A1 + 7B1 + 9B2"}, "mean_electronic_permittivity": 4.74}, "ground_state": {"method": "r²SCAN", "program": "dft", "energy_above_hull_meV_per_atom": 8, "magnetic_order": "none"}, "notes_on_the_results": {"notes": ["Its lines under 50 cm⁻¹ aren't counted among the strongest, in the shares or in the efficiencies. They lie close to the laser's own line, and their areas go nearly as the inverse square of an unsure frequency. As calculated, and in percent of the strongest line above 50 cm⁻¹, those areas are 55 at 49 and 32 at 50 cm⁻¹.", "In the vibration at 119 cm⁻¹, with the largest move of an atom taken as 0.1 Å, the first-order changes of length include −0.02 to +0.03 Å for Cd–S (2.54 to 2.55 Å long).", "For the three strongest lines above 50 cm⁻¹, the sites with at least 15% of the kinetic energy are: S1 (40%), Mg (38%) and Cd (22%) in the A1 line at 119 cm⁻¹; Cd (75%) and S2 (17%) in the A2 line at 87 cm⁻¹; Cd (82%) in the A1 line at 87 cm⁻¹. An element's sites are numbered in the structure's order.", "With a least direct gap of only 2.41 eV in r²SCAN, the Raman strengths are rough, and in our test a gap of 1.2 eV gave ZnO the wrong strongest line. They grow fast as a gap narrows, so any error in the gap shows in them, and a laser of 2.33 eV that is near the real gap, or above it, gives other strengths, by resonance.", "Polar modes are given at their transverse frequencies, with only the Raman area that is scattered within about 15 cm⁻¹ of those. Their longitudinal and oblique waves scatter at other frequencies, up to 378 cm⁻¹, and are left out of the lines, the total and the shares."]}, "run_times": {"this_property": ["r²SCAN DFPT Γ-point phonons, permittivity and Born charges with their ground state (12 atoms, 72 k-points, further k-points of its own for the field's response): 56 s on 16 vCPUs (AMD EPYC).", "r²SCAN DFPT Raman tensors and χ⁽²⁾ with their ground state (12 atoms, 4×4×4 k-mesh, 5×5×5 k-mesh for the density and further k-points of its own for the field's response): 3.2 min on 16 vCPUs (AMD EPYC).", "Together these used 66 vCPU-minutes."]}}